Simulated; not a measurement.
{"formula": "WPd5Au4", "space_group": "P4/mmm", "property": "plasma frequency and Fermi velocity", "method": {"name": "r²SCAN", "program": "The DFT code and BoltzTraP2 26.3.1", "known_error": "In our tests on 28 metals, its plasma frequencies missed the measured ones by 13% in the median and were mostly too high, most of all in the magnets Fe and FeSn, at 1.7 and 2.6 times the measured."}, "notes": ["BoltzTraP2 interpolated the bands from 338 irreducible k-points. The sums over the Fermi surface are at 300 K, without spin–orbit coupling. The plasma frequency is Drude's, unscreened. All electrons are taken to have one mean free path λ, which isn't calculated. Correlations that make electrons heavier are left out."], "structure": {"cell": {"a": 2.813, "c": 20.133}, "sites": [["W", "1a", 0, 0, 0], ["Pd", "1d", 0.5, 0.5, 0.5], ["Pd", "2h", 0.5, 0.5, 0.0928], ["Pd", "2h", 0.5, 0.5, 0.2982], ["Au", "2g", 0, 0, 0.1979], ["Au", "2g", 0, 0, 0.3993]], "relaxed_in": "r²SCAN", "starting_structure": "a calculated one from the Alexandria database"}, "values": {"plasma_frequency_eV": 5.61, "rms_fermi_velocity_1e5_m_per_s": 6.32, "resistivity_times_mean_free_path_1e-16_ohm_m2": 10.5, "lowest_plasma_frequency_eV": 3.92, "highest_plasma_frequency_eV": 6.29, "resistivity_times_mean_free_path_along_best_axis_1e-16_ohm_m2": 8.2, "resistivity_times_mean_free_path_along_worst_axis_1e-16_ohm_m2": 24.1}, "ground_state": {"method": "r²SCAN", "program": "dft", "energy_above_hull_meV_per_atom": 22, "magnetic_order": "none"}, "notes_on_the_results": {"notes": ["The plasma frequency is 6.29 eV in the ab plane and 3.92 along c, with a root mean square of 5.61. On their own k-mesh, these sums have 0.48 states per eV and atom at the Fermi level.", "The resistivity times λ is 8.20 × 10⁻¹⁶ Ω m² in the ab plane and 24.1 along c, with a harmonic mean of 10.5."]}, "run_times": {"this_property": ["r²SCAN single point with band energies (10 atoms, 288 k-points, bands at 70 k-points): 23 s on 4 vCPUs (AMD EPYC).", "r²SCAN single point with band energies, 4 runs (10 atoms, 288 k-points): from 11 s (bands at 155 k-points) to 20 s (bands at 338 k-points) on 16 vCPUs, summing to 68 s.", "BoltzTraP2, band interpolation and Boltzmann transport, 3 runs (10 atoms, 14 bands): from 12 s (70 irreducible k-points) to 13 s (338 irreducible k-points) on 4 vCPUs (Intel Xeon), summing to 37 s.", "Together these used 22 vCPU-minutes."]}}